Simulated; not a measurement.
{"title": "A matched pair for the selective deposition of Mo: MoCl₅, with SiMe₂(NMe₂)₂ as the inhibitor, on TaN(100) and on SiO₂", "precursor": "MoCl₅ [molybdenum pentachloride]", "inhibitor": "SiMe₂(NMe₂)₂ [bis(dimethylamino)dimethylsilane]", "co-reactant": "H₂ [hydrogen]", "series": ["Selective deposition: MoCl₅ [molybdenum pentachloride], after SiMe₂(NMe₂)₂ [bis(dimethylamino)dimethylsilane], on two surfaces. The first is each member in turn, and the second is amorphous SiO₂ with 4.1 OH per nm²", "Selective deposition: MoCl₅ [molybdenum pentachloride], after each inhibitor, on two surfaces. The first is bare cubic TaN(100), distorted, and the second is amorphous SiO₂ with 4.1 OH per nm²"], "method": "Plane-wave PAW DFT, on periodic slabs. Learned potentials quenched any glass and proposed the poses and paths, and r²SCAN+rVV10 refined the lowest, so it gives the structures, bond lengths and charges. The other functionals' energies are single points on those structures, with hybrids only where the slab has a gap. A lower pose or path may exist, and only a few sorts of first reaction were searched. On a layer those were up to three sorts at what is left of the surface, and one attack on the inhibitor.", "known_errors": "Such calculations failed our test of whether they predict a measured selectivity. A kinetic rule, which we fixed beforehand, turned their energies into a call of growth on one surface, on the other, or with no selectivity. It was right for 22 of 50 published cases (44%), where always saying “no selectivity” is right for 25. Of the 25 selective cases it got 6 and had 3 backwards, and it called 9 of the other 25 selective. Where all the functionals agreed it was right for 19 of 38. On 24 further cases it got 11, as does that same guess. This tests the slabs, the energies and that rule together, and says nothing of any one energy's accuracy. The simpler comparisons of rates that are given here weren't tested themselves, and neither they nor the methods' agreement should be read as a forecast of whether or where a film grows. Each surface is one small, ideal patch, which is taken to stay as it is. A rate is that of the most reactive site that was found, however scarce, so a face with few such sites can seem as reactive as one with many. Steps, grain boundaries, dirt, later reactions, the precursor's decomposition in the gas and the growth of nuclei are left out, so a ratio of first steps' rates isn't a film's selectivity. This method's transition states missed our check against measurements: r²SCAN+rVV10 put 18 of 19, mostly of small molecules on silicon and metals, lower against the gas than experiments do, and was off by 0.38 eV on average (76% of their mean size, or 3.7 decades in a rate at 250 °C), and rev-vdW-DF2 by 0.30 eV (59%). A second check judged r²SCAN+rVV10's mean errors by pass marks that we fixed beforehand. Its measurements are mostly of small molecules, and its desorptions mostly of weakly bound ones, near 200 K. The 55 free-energy barriers to desorption from metals were 22% off, mostly too high, which passes, but is no better than guessing one value for all (rev-vdW-DF2 was 30% off, mostly too low, and misses). Without Au and Ag r²SCAN+rVV10's error is 32%, which would miss. The 31 on bare oxides and graphite were 18% off, which passes (rev-vdW-DF2 was 29% off, and misses). The 20 prefactors of desorption were 1.5 decades off, mostly too high, which only just passes, but is no better than guessing one value for all. The 16 free-energy barriers to a first reaction on metals were 26% off, mostly too low, which misses (rev-vdW-DF2 was 26% off, mostly too low, and misses). The 14 free-energy barriers to a layer's decomposition on metals were 51% off, mostly too high, which misses, and is no better than guessing one value for all (rev-vdW-DF2 was 50% off, and misses). The worst was four times too high, in a perfect layer that left its fragments no free site, and 3 more layers gave no value. The 10 chances that a precursor reacts at a collision were 4.2 decades off, too high in 8, which misses, and is no better than guessing one value for all (rev-vdW-DF2 was 4.0 decades off, too high in 8, and misses). About half of those references are our estimates from the dose that saturates a face, whereas the calculation is for its best site. The 12 chances that H₂ or CH₄ reacts at a collision with a metal were 1.6 decades off, too high in 12, which passes (rev-vdW-DF2 was 1.0 decades off, too high in 10, and passes). The 43 full layers' densities were 27% off, which misses. On metals the outcome was right for 42 of 43 molecules that react on heating, and 18 of 27 that leave whole, which misses. Another 5 of its slowest cases hadn't ended. No rate was checked for a precursor of Mo, Ru or Hf, on a native oxide, or for any precursor on a layer. The TaN(100) slab isn't in its lowest form. The values here count from the slab as it was prepared, unless they say otherwise. We didn't test whether a state has taken a lower form. Our TaN(100) has only three planes, which may be too few. The SiO₂ slab isn't in its lowest form. The values here count from the slab as it was prepared, unless they say otherwise.", "definitions": "Energies are electronic ones, in eV, with no zero-point term. A binding energy, a top and a reaction energy count from the surface and the molecule apart, and are negative where they lie lower. A reaction's top is its highest saddle, or what stands in for one, and its products may lie higher still. Its barrier is that top above the whole molecule's bound state, as it's given. No barrier was searched between that state and the gas or a path's start, so the desorption barrier is taken as the binding's size. A reaction's values are those of the site where its path was followed, and its product may lie lower at another. A table of the fastest reaction's rates takes each method's own fastest at each temperature. But on a layer each reaction's way in from the gas was followed too, and gives the top where it's the harder step. A layer's loss counts from the intact layer, with any co-reactant apart. It's that of one of the better-held molecules, so a weaker one may go sooner, and the last ones later. A method that has no value for it is given r²SCAN+rVV10's in the fates. Those and the uptakes are a freshly dosed layer's, before any co-reactant. A star marks what is bound to the surface, and ·H a molecule or ligand that has taken up a hydrogen.", "rates": {"about": "Rates are by transition-state theory, from each named method's energies on r²SCAN+rVV10's structures, with a value for each temperature. The spread is the range of the methods' logarithms. rev-vdW-DF2 and optB88-vdW are close kin, so their agreement shows little. Gases are ideal, with their translation, rigid rotation, symmetry number and spin. Calculated vibrations are r²SCAN+rVV10's harmonic ones, of the whole molecule and of the surface's light atoms that it engages. A small imaginary one counts as real, and any under 50 cm⁻¹ is raised to that. Vibrations from the clean face are r²SCAN+rVV10's harmonic ones for the same sort of state without the inhibitor, so they leave out any entropy that crowding takes. Estimated vibrations come from a rule of ours, which turns a gas's rigid motions into soft vibrations and is fitted to calculated ones, so their prefactors are only typical ones. On 919 calculated states, most of them outside that fit, it misses the free energy's thermal part by 12% on average (about 13-fold in a rate at 280 °C), and by far more with bulky ligands, so it's shifted to match a like calculated state where there is one. Every site is taken to cover 0.2 nm², to match the calculated one, to ignore its neighbours and to trap each molecule that strikes it while it's empty. Desorption follows from that by detailed balance. “At once” marks a constant over kT/h, about 10¹³ s⁻¹, where this theory fails and no spread is given. A reaction's rate is how fast an unreacted site is converted for good, if that were its only reaction. A product can fall back until its by-product leaves, or until a further step uses it up, which is assumed to take a second. Only the time that a site spends unreacted is counted, so a rate can exceed that step's. A layer's group that leaves as a molecule counts as lost only once it's in the gas. The rate includes the wait for a molecule, so it can't exceed the collisions, and methods that all reach that limit may still differ on the barrier. Tunnelling, other conformers and a weakly bound molecule's free gliding are left out, so the spread isn't the whole error. These are single steps on an ideal face, and not rates of growth.", "celsius": [250, 400, 550], "pressures_Pa": {"precursor": 10, "inhibitor": 100, "co-reactant": 100}}, "surfaces": {"TaN(100)": {"is": "bare cubic TaN(100), distorted", "note": "Real cubic TaN has vacancies. This perfect, thin slab distorts, which lifts one top N in four and lowers the energy by about 0.17 eV for each top Ta. That pattern is this cell's, not a measured one, and an adsorbate can change it.", "work_function_eV": {"r²SCAN+rVV10": 3.34}}, "SiO₂": {"is": "amorphous SiO₂ with 4.1 OH per nm²", "note": "This is one patch of 1.5 nm² of one glass, whose sites differ from each other and from other patches'. It has strained small rings, and hollows about 5 Å deep.", "slab's_band_edges_from_the_vacuum_eV": {"r²SCAN+rVV10": {"highest_filled": -8.15, "lowest_empty": -1.93}, "HSE06-D3(BJ)": {"highest_filled": -9.09, "lowest_empty": -1.75}}}}, "precursor_on_the_clean_surfaces": {"TaN(100)": {"cell": "1.54 nm², 96 atoms before the gas, 3×3 k-points and 510 eV", "doubts": ["Some of these results are doubtful; see the notes after them."], "whole_molecule": {"held_by": "4 bonds between its Cl and the face's Ta and 1 bond between its Mo and the face's N", "shortest_distances_Å": {"its Cl to the face's Ta": 2.41, "its Mo to the face's N": 2.25}, "its_most_stretched_bond": "Mo–Cl, by 12%", "bader_charge_of_the_bound_molecule_e": -1.8, "binding_energy_eV": {"r²SCAN+rVV10": -8.25, "rev-vdW-DF2": -7.06, "optB88-vdW": -7.48, "spread": "1.19 eV (14%)"}, "vibrations": "calculated", "desorption": {"log10_prefactor_per_second_at_400_C": 19.1, "log10_rate_constant_per_second": {"r²SCAN+rVV10": [-59.0, -41.6, -30.5], "rev-vdW-DF2": [-47.5, -32.6, -23.2], "optB88-vdW": [-51.6, -35.8, -25.8], "spread": [11.5, 9.0, 7.3]}}}, "fastest_reaction_by_r²SCAN+rVV10_at_400_C": {"equation": "MoCl₅ → MoCl₄* + Cl*", "doubts": ["Some of these results are doubtful; see the notes after them."], "sort": "scission of its Mo–Cl bond", "lengths_at_its_top_Å": {"Mo–Cl, parting": 3.07}, "bader_charge_of_the_gas's_atoms_at_its_end_e": -2.02, "barrier_eV": {"r²SCAN+rVV10": 0.86, "rev-vdW-DF2": 0.47, "optB88-vdW": 0.74, "spread": "0.39 eV (45%)"}, "top_eV": {"r²SCAN+rVV10": -7.39, "rev-vdW-DF2": -6.59, "optB88-vdW": -6.74, "spread": "0.80 eV (11%)"}, "reaction_energy_eV": {"r²SCAN+rVV10": -8.53, "rev-vdW-DF2": -7.67, "optB88-vdW": -7.77, "spread": "0.86 eV (10%)"}, "vibrations": "calculated and estimated", "log10_prefactor_per_second_at_400_C": 12.7, "notes_on_the_results": {"doubts": ["A constrained structure stands in for its transition state, so its rate is rough. By r²SCAN+rVV10 at 400 °C its product mostly falls back, so its rate rests on the assumed further step, and would be higher if that is quicker."]}}, "log10_rate_of_the_fastest_reaction_per_site_per_second": {"r²SCAN+rVV10": [2.1, 1.6], "rev-vdW-DF2": [4.1, 3.8, 3.2], "optB88-vdW": [2.3, 1.7, 1.3]}, "notes_on_the_results": {"doubts": ["The face has rearranged under the bound molecule, in that 1 of its Ta–N bonds parted. The binding includes that, and no barrier to it was searched for."]}}, "SiO₂": {"cell": "1.45 nm², 101 atoms before the gas, 1×1 k-points and 540 eV", "whole_molecule": {"held_by": "1 bond between its Mo and the face's O and 1 hydrogen bond between its Cl and the face's H", "shortest_distances_Å": {"its Mo to the face's O": 2.28, "its Cl to the face's H": 2.11}, "bader_charge_of_the_bound_molecule_e": -0.04, "binding_energy_eV": {"r²SCAN+rVV10": -1.08, "rev-vdW-DF2": -0.9, "optB88-vdW": -1.18, "HSE06-D3(BJ)": -1.15, "spread": "0.28 eV (26%)"}, "vibrations": "calculated", "desorption": {"log10_prefactor_per_second_at_400_C": 17.6, "log10_rate_constant_per_second": {"r²SCAN+rVV10": [8.3, 10.4, 11.7], "rev-vdW-DF2": [10.0, 11.7, 12.8], "optB88-vdW": [7.4, 9.7, 11.1], "HSE06-D3(BJ)": [7.6, 9.9, 11.3], "spread": [2.6, 2.0, 1.7]}}}, "fastest_reaction_by_r²SCAN+rVV10_at_400_C": {"equation": "O–H* + MoCl₅ → O–MoCl₄* + HCl", "doubts": ["Some of these results are doubtful; see the notes after them."], "sort": "exchange of its Cl with the face's O–H", "lengths_at_its_top_Å": {"O–H, parting": 1.83, "H–Cl, forming": 1.31, "Mo–O, forming": 1.96}, "barrier_eV": {"r²SCAN+rVV10": 0.66, "rev-vdW-DF2": 0.6, "optB88-vdW": 0.56, "HSE06-D3(BJ)": 0.64, "spread": "0.10 eV (15%)"}, "top_eV": {"r²SCAN+rVV10": -0.41, "rev-vdW-DF2": -0.31, "optB88-vdW": -0.62, "HSE06-D3(BJ)": -0.51, "spread": "0.31 eV (76%)"}, "reaction_energy_with_the_by_product_in_the_gas_eV": {"r²SCAN+rVV10": -0.2, "rev-vdW-DF2": -0.15, "optB88-vdW": -0.4, "HSE06-D3(BJ)": -0.35, "spread": "0.25 eV (125%)"}, "the_same_with_the_product_settled_to_a_lower_form_which_the_rates_do_not_use_eV": {"r²SCAN+rVV10": -0.67, "rev-vdW-DF2": -0.5, "optB88-vdW": -0.65, "HSE06-D3(BJ)": -0.72, "spread": "0.22 eV (33%)"}, "desorption_barrier_of_the_by_product_eV": {"r²SCAN+rVV10": 0.34, "rev-vdW-DF2": 0.31, "optB88-vdW": 0.4, "HSE06-D3(BJ)": 0.37, "spread": "0.09 eV (26%)"}, "vibrations": "calculated", "log10_prefactor_per_second_at_400_C": 13.3, "notes_on_the_results": {"doubts": ["Another proposed path, which might be lower, came to nothing in DFT."]}}, "log10_rate_of_the_fastest_reaction_per_site_per_second": {"r²SCAN+rVV10": [3.1, 2.3, 1.8], "rev-vdW-DF2": [2.2, 1.6], "optB88-vdW": [4.1, 3.7, 3.1], "HSE06-D3(BJ)": [3.8, 3.0, 2.4]}, "other_reactions": [{"equation": "MoCl₅ → MoCl₄* + Cl*", "no_result": "DFT followed it, but its top, its product or its rate was unsound, so its values are left out. As calculated it wasn't clearly faster than those that are given, though it might be."}]}}, "inhibitor_on_the_clean_surfaces": {"SiO₂": {"cell": "1.45 nm², 101 atoms before the gas, 1×1 k-points and 540 eV", "whole_molecule": {"held_by": "2 hydrogen bonds between its N and the face's H", "shortest_distances_Å": {"its N to the face's H": 1.6}, "bader_charge_of_the_bound_molecule_e": 0.17, "binding_energy_eV": {"r²SCAN+rVV10": -1.3, "rev-vdW-DF2": -1.23, "optB88-vdW": -1.45, "HSE06-D3(BJ)": -1.28, "ωB97M-V": -1.21, "spread": "0.24 eV (18%)"}, "vibrations": "calculated", "desorption": {"log10_prefactor_per_second_at_400_C": 20.0, "log10_rate_constant_per_second": {"r²SCAN+rVV10": [8.5, 11.1, 12.7], "rev-vdW-DF2": [9.1, 11.5, 13.1], "optB88-vdW": [7.0, 9.9, 11.8], "HSE06-D3(BJ)": [8.6, 11.2, 12.8], "ωB97M-V": [9.3, 11.7, 13.2], "spread": [2.3, 1.8, 1.4]}}}, "fastest_reaction_by_r²SCAN+rVV10_at_400_C": {"equation": "O–H* + SiMe₂(NMe₂)₂ → O–SiMe₂(NMe₂)* + HNMe₂", "sort": "exchange of its NMe₂ with the face's O–H", "lengths_at_its_top_Å": {"O–H, parting": 1.95, "H–N, forming": 1.02, "Si–O, forming": 2.2}, "barrier_eV": {"r²SCAN+rVV10": 0.5, "rev-vdW-DF2": 0.55, "optB88-vdW": 0.45, "HSE06-D3(BJ)": 0.6, "ωB97M-V": 0.35, "spread": "0.25 eV (50%)"}, "top_eV": {"r²SCAN+rVV10": -0.8, "rev-vdW-DF2": -0.68, "optB88-vdW": -0.99, "HSE06-D3(BJ)": -0.69, "ωB97M-V": -0.86, "spread": "0.31 eV (39%)"}, "desorption_barrier_of_the_by_product_eV": {"r²SCAN+rVV10": 0.41, "rev-vdW-DF2": 0.37, "optB88-vdW": 0.54, "HSE06-D3(BJ)": 0.41, "ωB97M-V": 0.45, "spread": "0.17 eV (41%)"}, "vibrations": "calculated", "log10_prefactor_per_second_at_400_C": 11.3}}}, "inhibitor_layers": {"TaN(100)": {"form": "a layer of SiC₄H₁₂N and C₂H₆N from SiMe₂(NMe₂)₂, held by Si–N and N–Ta bonds (SiMe₂(NMe₂)₂ → SiC₄H₁₂N* + C₂H₆N*)", "doubts": ["Some of these results are doubtful; see the notes after them."], "molecules_in_the_cell": 2, "molecules_per_nm2": 1.3, "height_Å": 4.0, "bonds_to_the_face_of_its_largest_fragment": {"Si–N": {"for_each_molecule": 1.0, "mean_Å": 1.73}, "N–Ta": {"for_each_molecule": 1.0, "mean_Å": 2.4}}, "share_of_the_face_hidden_from_above": 0.8, "widest_opening_from_above_Å": 3.5, "widest_opening_with_one_missing_Å": 6.9, "energy_of_adding_the_first_eV": {"r²SCAN+rVV10": -2.71, "rev-vdW-DF2": -2.25, "optB88-vdW": -2.48, "spread": "0.46 eV (17%)"}, "loss_by_heat": {"equation": "C₄H₁₂NSi* → CH₃* + C₃H₉NSi*", "doubts": ["Only the scission of one of each molecule's Si–C bonds was searched. Its other bonds may part far sooner.", "Some of these results are doubtful; see the notes after them."], "top_eV": {"r²SCAN+rVV10": 1.56, "rev-vdW-DF2": 1.47, "optB88-vdW": 1.55, "spread": "0.09 eV (6%)"}, "reaction_energy_eV": {"r²SCAN+rVV10": 0.35, "rev-vdW-DF2": 0.48, "optB88-vdW": 0.48, "spread": "0.13 eV (37%)"}, "vibrations": "calculated and estimated", "log10_rate_of_crossing_its_top_per_molecule_per_second": {"r²SCAN+rVV10": [-1.8, 1.5, 3.6], "rev-vdW-DF2": [-0.9, 2.2, 4.1], "optB88-vdW": [-1.7, 1.6, 3.6], "spread": [0.9, 0.7, 0.5]}, "notes_on_the_results": {"doubts": ["By r²SCAN+rVV10 at 400 °C its product mostly falls back, so its rate of crossing is an upper limit on its decomposing by this path.", "In C₄H₁₂NSi* → CH₃* + C₃H₉NSi* nothing was followed to the gas. Its products lie where the path ended, which may be far above their lowest places. So the molecule may decompose nearly as fast as it crosses that top."]}}, "notes_on_the_results": {"doubts": ["The program warned of the clean slab (uncompensated moments).", "The program warned of the cell with 1 molecule (changed order).", "The single point of the cell with 2 molecules lies 0.05 eV below its relaxation's last energy, so the two are in unlike electronic states.", "The program warned of the cell with 2 molecules (changed order).", "The program warned of the cell with 3 molecules (density in vacuum)."]}}, "SiO₂": {"form": "a layer of SiC₄H₁₂N from SiMe₂(NMe₂)₂, held by Si–O bonds, in place of some of the face's H (SiMe₂(NMe₂)₂ + H* → SiC₄H₁₂N* + C₂H₇N)", "molecules_in_the_cell": 3, "molecules_per_nm2": 2.1, "height_Å": 3.8, "bonds_to_the_face": {"Si–O": {"for_each_molecule": 1.0, "mean_Å": 1.68}}, "share_of_the_face_hidden_from_above": 0.74, "widest_opening_from_above_Å": 4.0, "widest_opening_with_one_missing_Å": 6.1, "face's_protons_left_in_the_cell": {"O–H": 3}, "energy_of_adding_the_first_eV": {"r²SCAN+rVV10": -1.47, "rev-vdW-DF2": -1.4, "optB88-vdW": -1.56, "HSE06-D3(BJ)": -1.49, "ωB97M-V": -1.41, "spread": "0.16 eV (11%)"}, "loss_by_heat": {"equation": "C₄H₁₂NOSi* + H* → C₄H₁₃NOSi", "doubts": ["Some of these results are doubtful; see the notes after them."], "top_eV": {"r²SCAN+rVV10": 2.06, "rev-vdW-DF2": 1.89, "optB88-vdW": 1.96, "HSE06-D3(BJ)": 2.03, "ωB97M-V": 2.03, "spread": "0.17 eV (8%)"}, "reaction_energy_with_the_by_product_in_the_gas_eV": {"r²SCAN+rVV10": 2.52, "rev-vdW-DF2": 2.26, "optB88-vdW": 2.59, "HSE06-D3(BJ)": 2.54, "ωB97M-V": 2.56, "spread": "0.33 eV (13%)"}, "vibrations": "calculated", "log10_rate_per_molecule_per_second": {"r²SCAN+rVV10": [-6.6, -2.2, 0.6], "rev-vdW-DF2": [-4.9, -0.9, 1.7], "optB88-vdW": [-5.7, -1.5], "HSE06-D3(BJ)": [-6.3, -2.0, 0.8], "ωB97M-V": [-6.3, -1.9, 0.8]}, "notes_on_the_results": {"doubts": ["Another proposed path, which might be lower, came to nothing in DFT.", "A path with a saddle 0.22 eV lower was passed over, for its poorer product or its other stages.", "The layer is crowded, in that its weakest molecule gains 0.5 eV less than a lone one in r²SCAN+rVV10. Any one molecule's loss can relieve that, so a fast loss may only thin the layer."]}}, "loss_by_H₂": {"equation": "C₄H₁₂NSi* + H₂ → C₄H₁₃NSi + H*", "doubts": ["Some of these results are doubtful; see the notes after them."], "top_eV": {"r²SCAN+rVV10": 2.58, "rev-vdW-DF2": 2.46, "optB88-vdW": 2.59, "HSE06-D3(BJ)": 2.54, "ωB97M-V": 2.76, "spread": "0.30 eV (12%)"}, "reaction_energy_with_the_by_product_in_the_gas_eV": {"r²SCAN+rVV10": 1.38, "rev-vdW-DF2": 1.21, "optB88-vdW": 1.52, "HSE06-D3(BJ)": 1.34, "ωB97M-V": 1.49, "spread": "0.31 eV (22%)"}, "vibrations": "calculated", "log10_rate_per_molecule_per_second": {"r²SCAN+rVV10": [-21.8, -16.1, -12.6], "rev-vdW-DF2": [-20.7, -15.3, -11.9], "optB88-vdW": [-21.9, -16.3, -12.7], "HSE06-D3(BJ)": [-21.4, -15.9, -12.3], "ωB97M-V": [-23.6, -17.5, -13.7], "spread": [2.9, 2.2, 1.8]}, "notes_on_the_results": {"doubts": ["The layer is crowded, in that its weakest molecule gains 0.5 eV less than a lone one in r²SCAN+rVV10. Any one molecule's loss can relieve that, so a fast loss may only thin the layer."]}}}}, "precursor_on_a_full_layer": {"TaN(100)": {"note": "These take the layer as given, though r²SCAN+rVV10 doesn't show it to stay at 400 or 550 °C.", "cell": "1.54 nm², with 150 atoms in the slab and its layer, 3×3 k-points and a cutoff of 510 eV", "not_searched": ["No further reaction was searched, since in the learned potential the precursor reacts freely with the face itself."], "whole_molecule": {"held_by": "bonding of its Cl to the face's Ta and bonding of its Mo to the face's N", "shortest_distances_Å": {"its Cl to the face's Ta": 2.42}, "height_of_its_Mo_above_the_undisturbed_layer's_highest_heavy_atom_Å": -1.6, "bader_charge_of_the_bound_molecule_e": -1.85, "binding_energy_eV": {"r²SCAN+rVV10": -6.14, "rev-vdW-DF2": -5.3, "optB88-vdW": -5.44, "spread": "0.84 eV (14%)"}, "vibrations": "estimated", "desorption": {"log10_prefactor_per_second_at_400_C": 19.6, "log10_rate_constant_per_second": {"r²SCAN+rVV10": [-38.1, -25.2, -17.1], "rev-vdW-DF2": [-30.1, -19.0, -12.0], "optB88-vdW": [-31.4, -20.0, -12.8], "spread": [8.0, 6.2, 5.1]}}}, "fastest_reaction_by_r²SCAN+rVV10_at_400_C": {"equation": "MoCl₅ → MoCl₄* + Cl*", "doubts": ["Some of these results are doubtful; see the notes after them."], "sort": "scission of its Mo–Cl bond", "lengths_at_its_top_Å": {"Mo–Cl, parting": 3.5}, "barrier_eV": {"r²SCAN+rVV10": 1.29, "rev-vdW-DF2": 1.3, "optB88-vdW": 1.19, "spread": "0.11 eV (9%)"}, "top_eV": {"r²SCAN+rVV10": -4.85, "rev-vdW-DF2": -4.01, "optB88-vdW": -4.25, "spread": "0.84 eV (17%)"}, "reaction_energy_eV": {"r²SCAN+rVV10": -5.63, "rev-vdW-DF2": -4.65, "optB88-vdW": -4.97, "spread": "0.98 eV (17%)"}, "vibrations": "from the clean face and estimated", "log10_prefactor_per_second_at_400_C": 13.2, "notes_on_the_results": {"doubts": ["By r²SCAN+rVV10 at 400 °C its product mostly falls back, so its rate rests on the assumed further step, and would be higher if that is quicker.", "Other bonds changed too, or an inhibitor was pushed up, and the energies include that."]}}, "log10_rate_of_the_fastest_reaction_per_site_per_second": {"r²SCAN+rVV10": [-4.9, -3.8, -3.1], "rev-vdW-DF2": [-6.3, -4.9, -4.0], "optB88-vdW": [-4.5, -3.5, -2.9], "spread": [1.8, 1.4, 1.1]}}, "SiO₂": {"note": "These take the layer as given, though r²SCAN+rVV10 doesn't show it to stay at 550 °C.", "cell": "1.45 nm², with 152 atoms in the slab and its layer, 1×1 k-points and a cutoff of 540 eV", "not_searched": ["The clean face's reaction MoCl₅ → MoCl₄* + Cl* wasn't searched here."], "whole_molecule": {"held_by": "bonding of its Mo to an inhibitor's N", "shortest_distances_Å": {"its Mo to an inhibitor's N": 2.49}, "height_of_its_Mo_above_the_undisturbed_layer's_highest_heavy_atom_Å": 2.3, "bader_charge_of_the_bound_molecule_e": -0.22, "binding_energy_eV": {"r²SCAN+rVV10": -0.99, "rev-vdW-DF2": -0.85, "optB88-vdW": -1.03, "HSE06-D3(BJ)": -0.94, "spread": "0.18 eV (18%)"}, "vibrations": "estimated", "desorption": {"log10_prefactor_per_second_at_400_C": 18.2, "log10_rate_constant_per_second": {"r²SCAN+rVV10": [8.9, 11.0, 12.3], "rev-vdW-DF2": [10.3, 12.1, 13.2], "optB88-vdW": [8.5, 10.7, 12.1], "HSE06-D3(BJ)": [9.5, 11.5, 12.7], "spread": [1.8, 1.4, 1.1]}}}, "fastest_reaction_by_r²SCAN+rVV10_at_400_C": {"equation": "O–H* + MoCl₅ → O–MoCl₄* + HCl", "sort": "exchange of its Cl with the face's O–H", "lengths_at_its_top_Å": {"O–H, parting": 1.29, "H–Cl, forming": 1.5, "Mo–O, forming": 1.99}, "barrier_eV": {"r²SCAN+rVV10": 1.15, "rev-vdW-DF2": 1.25, "optB88-vdW": 1.16, "HSE06-D3(BJ)": 1.3, "spread": "0.15 eV (13%)"}, "top_eV": {"r²SCAN+rVV10": 0.15, "rev-vdW-DF2": 0.4, "optB88-vdW": 0.13, "HSE06-D3(BJ)": 0.37, "spread": "0.27 eV (180%)"}, "desorption_barrier_of_the_by_product_eV": "The products lie under 0.1 eV higher apart than where the path ended, which may be a strained state.", "vibrations": "calculated and from the clean face and estimated", "log10_prefactor_per_second_at_400_C": 13.2}, "log10_rate_of_the_fastest_reaction_per_site_per_second": {"r²SCAN+rVV10": [-2.7, -2.4, -2.1], "rev-vdW-DF2": [-5.0, -4.2, -3.6], "optB88-vdW": [-2.4, -2.2, -2.0], "HSE06-D3(BJ)": [-4.7, -3.9, -3.4], "spread": [2.6, 2.0, 1.6]}, "other_reactions": [{"equation": "O–[C₄H₁₂NSi]* + MoCl₅ → O–MoCl₄* + [C₄H₁₂NSi]Cl, where the inhibitor's group is in square brackets", "r²SCAN+rVV10": {"top_eV": 1.5}}]}}, "precursor_on_a_layer_with_one_molecule_missing": {"TaN(100)": {"note": "These take the layer as given, though r²SCAN+rVV10 doesn't show it to stay at 400 or 550 °C.", "cell": "1.54 nm², with 123 atoms in the slab and its layer, 3×3 k-points and a cutoff of 510 eV", "whole_molecule": {"held_by": "bonding of its Cl to the face's Ta and bonding of its Mo to the face's N", "shortest_distances_Å": {"its Cl to the face's Ta": 2.41}, "height_of_its_Mo_above_the_undisturbed_layer's_highest_heavy_atom_Å": -1.5, "bader_charge_of_the_bound_molecule_e": -1.8, "binding_energy_eV": {"r²SCAN+rVV10": -8.4, "rev-vdW-DF2": -7.55, "optB88-vdW": -7.72, "spread": "0.85 eV (10%)"}, "vibrations": "estimated", "desorption": {"log10_prefactor_per_second_at_400_C": 19.6, "log10_rate_constant_per_second": {"r²SCAN+rVV10": [-60.0, -42.2, -31.0], "rev-vdW-DF2": [-51.8, -35.8, -25.7], "optB88-vdW": [-53.3, -37.1, -26.8], "spread": [8.2, 6.4, 5.3]}}}, "reactions": "No further reaction was searched, since in the learned potential the precursor reacts freely with the face itself. The products of scission of its Mo–Cl bond didn't keep their bonds as DFT relaxed them."}, "SiO₂": {"note": "These take the layer as given, though r²SCAN+rVV10 doesn't show it to stay at 550 °C.", "cell": "1.45 nm², with 135 atoms in the slab and its layer, 1×1 k-points and a cutoff of 540 eV", "not_searched": ["The clean face's reaction MoCl₅ → MoCl₄* + Cl* wasn't searched here."], "whole_molecule": {"held_by": "bonding of its Mo to an inhibitor's N", "shortest_distances_Å": {"its Mo to an inhibitor's N": 2.46}, "height_of_its_Mo_above_the_undisturbed_layer's_highest_heavy_atom_Å": 1.6, "bader_charge_of_the_bound_molecule_e": -0.17, "binding_energy_eV": {"r²SCAN+rVV10": -0.81, "rev-vdW-DF2": -0.68, "optB88-vdW": -0.85, "HSE06-D3(BJ)": -0.83, "spread": "0.17 eV (21%)"}, "vibrations": "estimated", "desorption": {"log10_prefactor_per_second_at_400_C": 17.6, "log10_rate_constant_per_second": {"r²SCAN+rVV10": [10.1, 11.8, 12.8], "rev-vdW-DF2": [11.3, 12.8, "at once"], "optB88-vdW": [9.7, 11.5, 12.6], "HSE06-D3(BJ)": [9.9, 11.7, 12.7], "spread": [1.6, 1.3, null]}}}, "fastest_reaction_by_r²SCAN+rVV10_at_400_C": {"equation": "O–H* + MoCl₅ → O–MoCl₄* + HCl", "sort": "exchange of its Cl with the face's O–H", "lengths_at_its_top_Å": {"O–H, parting": 1.42, "H–Cl, forming": 1.41, "Mo–O, forming": 2.04}, "barrier_eV": {"r²SCAN+rVV10": 0.82, "rev-vdW-DF2": 0.91, "optB88-vdW": 0.79, "HSE06-D3(BJ)": 0.88, "spread": "0.12 eV (15%)"}, "top_eV": {"r²SCAN+rVV10": 0.01, "rev-vdW-DF2": 0.23, "optB88-vdW": -0.06, "HSE06-D3(BJ)": 0.06, "spread": "0.29 eV"}, "reaction_energy_with_the_by_product_in_the_gas_eV": {"r²SCAN+rVV10": -0.09, "rev-vdW-DF2": 0.03, "optB88-vdW": -0.21, "HSE06-D3(BJ)": -0.17, "spread": "0.24 eV"}, "desorption_barrier_of_the_by_product_eV": {"r²SCAN+rVV10": 0.32, "rev-vdW-DF2": 0.3, "optB88-vdW": 0.38, "HSE06-D3(BJ)": 0.34, "spread": "0.08 eV (25%)"}, "vibrations": "calculated and from the clean face and estimated", "log10_prefactor_per_second_at_400_C": 13.2, "notes_on_the_results": {"doubts": ["The search met a form of the layer that lies 0.30 eV below the one that it was given, and its energies count from that."]}}, "log10_rate_of_the_fastest_reaction_per_site_per_second": {"r²SCAN+rVV10": [-0.7, -0.7, -0.6], "rev-vdW-DF2": [-2.8, -2.3, -2.0], "optB88-vdW": [0.1, -0.1, -0.2], "HSE06-D3(BJ)": [-1.1, -1.0, -0.9], "spread": [2.9, 2.2, 1.8]}, "other_reactions": [{"equation": "O–[C₄H₁₂NSi]* + MoCl₅ → O–MoCl₄* + [C₄H₁₂NSi]Cl, where the inhibitor's group is in square brackets", "r²SCAN+rVV10": {"top_eV": 1.42, "reaction_energy_with_the_by_product_in_the_gas_eV": 0.13}, "notes_on_the_results": {"doubts": ["The search met a form of the layer that lies 0.30 eV below the one that it was given, and its energies count from that."]}}], "notes_on_the_results": {"doubts": ["The search met a form of the layer that lies 0.30 eV below the one that it was given, and its energies count from that.", "The precursor binds less strongly here than on the full layer. That layer's pose was tried here too, less the missing molecule, and did worse than there."]}}}, "comparison": {"about": "These are calculated steps on ideal slabs, and no forecast of whether or where a film grows, even where the methods agree. A rule that we built on such steps called 22 of 50 published cases of selective deposition rightly (44%), where always saying “no selectivity” gets 25. What follows comes from the same states as the rates above. The precursor's uptake is how often an empty site gains it for at least a second. Where the bound molecule stays that long, every collision is assumed to count, less any that a calculated saddle before that state turns back. Otherwise it's the collisions times the chance of its likeliest reaction that leaves its central atom there. It has a range where a product can fall back or carry that atom off, or where the whole molecule, if it ignored its neighbours, would fill most sites but leaves within a second, as the further step that uses that state up takes a second or no time. Where r²SCAN+rVV10 has a by-product leave within that second, its calculated exit is the further step, and gives no range. By our own criterion the inhibitor stays where a lone molecule takes the layer's form within 100 s at 100 Pa, and then can't return to the gas within a second. A form that loses an H to a metal, or an acidic one to a bare metallic nitride's N or a metal's adsorbed O (whose hop to the metal is assumed), stays instead unless it's over 0.2 eV uphill in free energy, with that H adsorbed or gone as H₂ at 0.1 Pa, and always where we lack the H's energy. The layer is then taken to be complete, unless heat removes one of its molecules, or takes one over the top of a scission on a metal (other than a β hydrogen's), within a second, which may only thin it, and the precursor then has no rate. Nor has it where a form that wouldn't last crosses such a top, or loses one of two fragments other than H, sooner than it returns to the gas. Otherwise, where no form stays the surface is taken to be clean, though a few molecules may still break there, and where only another form does, whose layer wasn't calculated, the precursor has no rate. A layer is full by our own cut-off on what a further molecule gains, and a missing molecule's site is as it was before the inhibitor came. Further bonds, cross-links and reactions of a molecule's leftover ligands are left out, and only a few sorts of loss were searched. A form that has given off a by-product is assumed not to return, though on a hydroxylated oxide it might, by taking a neighbouring OH's proton.", "the_inhibitor's_fate": {"TaN(100)": {"note": "These leave out a possible way of decomposing, which wasn't searched.", "rev-vdW-DF2": ["has no known fate (its layer's energies and a lone molecule's disagree)", "doesn't stay by the paths that were found", "doesn't stay by the paths that were found"], "optB88-vdW": ["has no known fate (its layer's energies and a lone molecule's disagree)", "doesn't stay by the paths that were found", "doesn't stay by the paths that were found"]}, "SiO₂": {"r²SCAN+rVV10": ["stays", "stays", "thins or decomposes"], "rev-vdW-DF2": ["stays", "stays", "thins or decomposes"], "optB88-vdW": ["stays", "stays", "thins or decomposes"], "HSE06-D3(BJ)": ["stays", "stays", "thins or decomposes"], "ωB97M-V": ["stays", "stays", "thins or decomposes"]}}, "log10_of_the_precursor's_uptake_on_TaN(100)_over_that_on_SiO₂": {"without the inhibitor": {"r²SCAN+rVV10": [1.0, 1.8, 2.2], "rev-vdW-DF2": [2.0, 2.5, 2.8], "optB88-vdW": [0.0, 0.4, 1.0], "spread": [2.0, 2.1, 1.8]}}, "at_400_C": {"the inhibitor": "By r²SCAN+rVV10, on TaN(100) the inhibitor doesn't stay by the paths that were found, and on SiO₂ it stays. On TaN(100) the inhibitor would stay if the H of its C–H scission went on to the metal, which wasn't calculated, so the face may not be clean. On SiO₂ heat removes a better-held molecule of the layer in very roughly 10^2 s (C₄H₁₂NOSi* + H* → C₄H₁₃NOSi, +2.5 eV), which may only thin it, as it's crowded. What that leaves can differ from the calculated gap. On SiO₂ one more molecule would still lower the free energy, by up to 0.5 eV, so a real layer may be denser, and may block better. On SiO₂ each of its molecules keeps a reactive group on its Si, whose further reactions are left out.", "without the inhibitor": "By r²SCAN+rVV10, on TaN(100) the precursor binds by 8.3 eV and stays, and is assumed to be taken up at every collision, which is an upper limit, as any barrier on its way in is left out. On TaN(100) the face has to rearrange to reach its bound state. On SiO₂ the precursor is taken up by reacting (O–H* + MoCl₅ → O–MoCl₄* + HCl), at about 10^2 s⁻¹. On SiO₂ that reaction may have an easier way than the one that is given, so the rate may be too low. Its calculated uptake is at least tenfold faster on TaN(100) by r²SCAN+rVV10 and rev-vdW-DF2, but within tenfold on the two by optB88-vdW. It's over 1 s⁻¹ on both by all 3 methods."}}, "run_times": {"about": "Measured hours of all the calculations that this pair draws on, most of which other records share. A card is a GPU.", "programs": ["dft", "dft", "PET-MAD-S 1.6.0", "simple-dftd3 1.7"], "r²SCAN+rVV10": {"core_hours": 5977.57}, "rev-vdW-DF2": {"core_hours": 222.24}, "optB88-vdW": {"core_hours": 262.48}, "HSE06-D3(BJ)": {"core_hours": 14.32, "card_hours": 0.23}, "ωB97M-V": {"core_hours": 26.1, "card_hours": 0.1}, "searches, and other runs": {"core_hours": 749.79, "card_hours": 0.2}}}